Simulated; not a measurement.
{"formula": "GeSbF5", "space_group": "P1", "property": "infrared spectrum", "method": {"name": "r²SCAN+rVV10, from the harmonic vibrations at Γ and the Born charges, with the response to a field in r²SCAN", "program": "dft", "known_error": "In our tests of r²SCAN on 200 measured infrared and Raman lines of 41 crystals, half of the frequencies were within 1.6% and nine in ten within 7%, soft ones worst, but no intensity was compared with a measurement."}, "notes": ["By symmetry, the optical modes are 39A, seen in both Raman and infrared spectra.", "Only a few kinds of bond are examined in naming a mode's motion, so it may also stretch others.", "The lines are at their harmonic, transverse frequencies. Stability away from Γ wasn't calculated. Intensities are areas, averaged over directions and for a mole of the formula as it's written. A relative one has the largest as 100. Only the main shares of the kinetic energy are given.", "The values leave out spin–orbit coupling.", "The remaining notes are on the crystal's structure and ground state.", "The gap of a halide in r²SCAN+rVV10 is typically 25 to 35% too narrow, by our tests.", "With spin–orbit coupling a gap in r²SCAN+rVV10 is usually too narrow, so it needn't be nearer the real one than the gap without."], "caution": "The crystal's structure or ground state is in some doubt; see the notes after the results.", "structure": {"cell": {"a": 6.023, "b": 7.17, "c": 6.193, "alpha": 108.65, "beta": 95.47, "gamma": 114.74}, "sites": [["Ge", "1a", 0, 0, 0], ["Ge", "1a", 0.4404, 0.9417, 0.5485], ["Sb", "1a", 0.1802, 0.4368, 0.7548], ["Sb", "1a", 0.7216, 0.5239, 0.2638], ["F", "1a", 0.0807, 0.7967, 0.8109], ["F", "1a", 0.0995, 0.7778, 0.3207], ["F", "1a", 0.2881, 0.2669, 0.5216], ["F", "1a", 0.3529, 0.2298, 0.067], ["F", "1a", 0.3788, 0.6653, 0.6039], ["F", "1a", 0.5446, 0.8236, 0.2991], ["F", "1a", 0.6603, 0.5635, -0.0304], ["F", "1a", 0.8514, 0.3367, 0.0856], ["F", "1a", 0.875, 0.3357, 0.5156], ["F", "1a", 0.953, 0.0806, 0.7327]], "relaxed_in": "r²SCAN+rVV10", "starting_structure": "a calculated one from the Alexandria database"}, "values": {"infrared_active_lines": 39, "strongest_line_cm-1": 506, "its_intensity_km_per_mol": 505, "total_intensity_km_per_mol": 2643, "highest_polar_longitudinal_frequency_cm-1": 613, "lines": [{"frequency_cm-1": 42, "symmetry": "A", "relative_intensity": 0, "raman_active": true, "kinetic_energy": "F 77%"}, {"frequency_cm-1": 44, "symmetry": "A", "relative_intensity": 0, "raman_active": true, "kinetic_energy": "F 54%, Sb 30%, Ge 16%"}, {"frequency_cm-1": 68, "symmetry": "A", "relative_intensity": 0, "raman_active": true, "kinetic_energy": "F 66%, Sb 19%, Ge 16%"}, {"frequency_cm-1": 83, "symmetry": "A", "relative_intensity": 1, "raman_active": true, "kinetic_energy": "F 49%, Sb 37%"}, {"frequency_cm-1": 90, "symmetry": "A", "relative_intensity": 13, "raman_active": true, "kinetic_energy": "F 62%, Sb 24%"}, {"frequency_cm-1": 93, "symmetry": "A", "relative_intensity": 0, "raman_active": true, "kinetic_energy": "F 81%, Ge 15%"}, {"frequency_cm-1": 96, "symmetry": "A", "relative_intensity": 0, "raman_active": true, "kinetic_energy": "F 65%, Ge 24%"}, {"frequency_cm-1": 106, "symmetry": "A", "relative_intensity": 7, "raman_active": true, "kinetic_energy": "F 66%, Sb 21%"}, {"frequency_cm-1": 114, "symmetry": "A", "relative_intensity": 5, "raman_active": true, "kinetic_energy": "Sb 43%, Ge 29%, F 29%"}, {"frequency_cm-1": 115, "symmetry": "A", "relative_intensity": 1, "raman_active": true, "kinetic_energy": "Sb 44%, F 37%, Ge 18%"}, {"frequency_cm-1": 123, "symmetry": "A", "relative_intensity": 7, "raman_active": true, "kinetic_energy": "F 51%, Ge 30%, Sb 19%"}, {"frequency_cm-1": 126, "symmetry": "A", "relative_intensity": 3, "raman_active": true, "kinetic_energy": "F 57%, Ge 34%"}, {"frequency_cm-1": 137, "symmetry": "A", "relative_intensity": 4, "raman_active": true, "kinetic_energy": "F 54%, Ge 40%"}, {"frequency_cm-1": 142, "symmetry": "A", "relative_intensity": 15, "raman_active": true, "kinetic_energy": "F 64%, Ge 18%, Sb 18%"}, {"frequency_cm-1": 149, "symmetry": "A", "relative_intensity": 23, "raman_active": true, "kinetic_energy": "F 68%, Sb 20%"}, {"frequency_cm-1": 154, "symmetry": "A", "relative_intensity": 17, "raman_active": true, "kinetic_energy": "F 76%, Sb 16%"}, {"frequency_cm-1": 170, "symmetry": "A", "relative_intensity": 45, "raman_active": true, "kinetic_energy": "F 69%, Sb 18%"}, {"frequency_cm-1": 175, "symmetry": "A", "relative_intensity": 32, "raman_active": true, "kinetic_energy": "F 76%"}, {"frequency_cm-1": 190, "symmetry": "A", "relative_intensity": 15, "raman_active": true, "kinetic_energy": "F 59%, Ge 35%"}, {"frequency_cm-1": 191, "symmetry": "A", "relative_intensity": 16, "raman_active": true, "kinetic_energy": "F 93%"}, {"frequency_cm-1": 201, "symmetry": "A", "relative_intensity": 1, "raman_active": true, "kinetic_energy": "F 92%"}, {"frequency_cm-1": 226, "symmetry": "A", "relative_intensity": 2, "raman_active": true, "kinetic_energy": "F 90%"}, {"frequency_cm-1": 230, "symmetry": "A", "relative_intensity": 3, "raman_active": true, "kinetic_energy": "F 92%"}, {"frequency_cm-1": 235, "symmetry": "A", "relative_intensity": 1, "raman_active": true, "kinetic_energy": "F 91%"}, {"frequency_cm-1": 254, "symmetry": "A", "relative_intensity": 4, "raman_active": true, "kinetic_energy": "F 85%"}, {"frequency_cm-1": 269, "symmetry": "A", "relative_intensity": 6, "raman_active": true, "kinetic_energy": "F 87%"}, {"frequency_cm-1": 282, "symmetry": "A", "relative_intensity": 19, "raman_active": true, "kinetic_energy": "F 78%, Ge 16%"}, {"frequency_cm-1": 292, "symmetry": "A", "relative_intensity": 10, "raman_active": true, "kinetic_energy": "F 81%"}, {"frequency_cm-1": 309, "symmetry": "A", "relative_intensity": 10, "raman_active": true, "kinetic_energy": "F 86%"}, {"frequency_cm-1": 310, "symmetry": "A", "relative_intensity": 23, "raman_active": true, "kinetic_energy": "F 83%", "motion": "stretches Ge–F"}, {"frequency_cm-1": 362, "symmetry": "A", "relative_intensity": 21, "raman_active": true, "kinetic_energy": "F 94%", "motion": "stretches Sb–F and Ge–F"}, {"frequency_cm-1": 381, "symmetry": "A", "relative_intensity": 38, "raman_active": true, "kinetic_energy": "F 84%", "motion": "stretches Ge–F"}, {"frequency_cm-1": 399, "symmetry": "A", "relative_intensity": 6, "raman_active": true, "kinetic_energy": "F 94%", "motion": "stretches Ge–F and Sb–F"}, {"frequency_cm-1": 485, "symmetry": "A", "relative_intensity": 49, "raman_active": true, "kinetic_energy": "F 89%", "motion": "stretches Sb–F"}, {"frequency_cm-1": 506, "symmetry": "A", "relative_intensity": 100, "raman_active": true, "kinetic_energy": "F 84%", "motion": "stretches Ge–F"}, {"frequency_cm-1": 532, "symmetry": "A", "relative_intensity": 5, "raman_active": true, "kinetic_energy": "F 86%", "motion": "stretches Sb–F"}, {"frequency_cm-1": 547, "symmetry": "A", "relative_intensity": 9, "raman_active": true, "kinetic_energy": "F 81%, Ge 18%", "motion": "stretches Ge–F"}, {"frequency_cm-1": 578, "symmetry": "A", "relative_intensity": 5, "raman_active": true, "kinetic_energy": "F 85%", "motion": "stretches Sb–F"}, {"frequency_cm-1": 589, "symmetry": "A", "relative_intensity": 2, "raman_active": true, "kinetic_energy": "F 87%", "motion": "stretches Sb–F"}]}, "ground_state": {"method": "r²SCAN+rVV10", "program": "dft", "energy_above_hull_meV_per_atom": 35, "magnetic_order": "none"}, "notes_on_the_results": {"notes": ["The Born charges, as means over directions and each element's atoms, are 2.70 for Ge, 3.88 for Sb and −1.32 for F. A line's dipole needn't follow from the mean Born charges, since their principal values run from 3.24 to 4.73 for Sb and from −3.32 to −0.48 for F.", "The remaining notes are on the crystal's structure and ground state.", "The crystal's relaxation moved far from the starting structure."]}, "run_times": {"this_property": ["r²SCAN+rVV10 finite-difference Γ-point phonons with their ground state (14 atoms, 48 k-points): 3.0 min on 16 vCPUs (AMD EPYC).", "r²SCAN DFPT permittivity and Born charges with their ground state (14 atoms, 48 k-points, further k-points of its own for the field's response): 14 s on 16 vCPUs (AMD EPYC).", "Together these used 51 vCPU-minutes."]}}